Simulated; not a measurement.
{"formula": "Na2SrF4", "space_group": "I4_1/amd", "property": "relaxed structure and formation energy", "method": {"name": "r²SCAN", "program": "dft", "known_error": "On oxides and halides in our tests, it missed measured formation enthalpies by 0.07 eV per atom and volumes by 1% on average. Its competing phases and elements may have used any of our builds. Put on one zero, their energies agreed within 0.13 meV per atom in nine of ten, but about one magnetic run in fifty ended in another state."}, "notes": ["A learned potential took the relaxation's first steps, and DFT finished it. No distortion of lower symmetry was looked for, except any that an order of spins or orbitals brings, so the crystal may be unstable against one.", "The hull is built from a list of measured and predicted phases of these elements, in the same method. Most of those were relaxed by a learned potential and then loosely by DFT, which in a few left the potential's cell as it was.", "The formation energy is relative to bcc Na, fcc Sr (ferromagnetic in r²SCAN, unlike the real metal; the moments lower that metal by about 8 meV per Sr atom) and F₂ molecules.", "Our list of phases has no other structure of this formula, so none was compared.", "The gap of a halide in r²SCAN is typically 25 to 35% too narrow, by our tests."], "structure": {"origin_choice": 2, "cell": {"a": 7.427, "c": 7.177}, "sites": [["Na", "8c", 0, 0, 0], ["Sr", "4b", 0, 0.25, 0.375], ["F", "16h", 0, 0.0687, 0.6914]], "relaxed_in": "r²SCAN", "before_relaxation": {"source": "a calculated one from the Alexandria database", "space_group": "I4_1/amd", "origin_choice": 2, "cell": {"a": 7.527, "c": 7.336}, "sites": [["Na", "8c", 0, 0, 0], ["Sr", "4b", 0, 0.25, 0.375], ["F", "16h", 0, 0.067, 0.6915]]}}, "values": {"formation_energy_eV_per_atom": -3.451, "energy_above_hull_meV_per_atom": 53, "cohesive_energy_eV_per_atom": 4.52, "band_gap_eV": 7.04, "gap_is_direct": true, "least_direct_gap_eV": 7.04, "density_g_per_cm3": 3.52, "volume_Å3_per_atom": 14.14, "magnetic_order": "none", "dimensions_of_bonding": 3, "is_polar": false, "nearest_neighbours_Å": {"Na–F": 2.27, "Sr–F": 2.41}, "neighbours": {"Na": "6 F (2 at 2.27 and 4 at 2.33 Å) [NaF₆ octahedron, angles 71 to 109°]", "Sr": "8 F (4 at 2.41 and 4 at 2.64 Å)", "F": "3 Na (1 at 2.27 and 2 at 2.33 Å) and 2 Sr at 2.41 and 2.64 Å"}, "shortest_distances_of_other_pairs_Å": {"Na–Na": 3.18, "Na–Sr": 3.27}, "lowest_mixture_of_other_formulas": [{"formula": "NaF", "space_group": "Fm-3m", "share_of_atoms": 0.571, "formation_energy_eV_per_atom": -2.951, "structure_is_from": "the Materials Project"}, {"formula": "SrF2", "space_group": "Fm-3m", "share_of_atoms": 0.429, "formation_energy_eV_per_atom": -4.24, "structure_is_from": "the Materials Project"}], "energy_above_that_mixture_meV_per_atom": 53}, "notes_on_the_results": {"notes": ["Through its 6 F, Na shares faces with 2 Sr, edges with 6 Na, and corners with 6 Sr. Through its 8 F, Sr shares faces with 4 Na, edges with 4 Sr, and corners with 12 Na.", "No moments survive from a start with parallel spins.", "The band gap is direct, at Γ."]}, "run_times": {"relaxation_and_ground_state": ["The learned potential PET-MAD, first guess at the structure, which DFT may not use (14 atoms): 11 s on 4 vCPUs (Intel Xeon).", "r²SCAN single point, 2 runs (14 atoms): 5 s (45 k-points, spin-polarised) and 7 s (192 k-points) on 4 vCPUs (Intel Xeon).", "r²SCAN relaxation (14 atoms, 45 k-points, 2 steps): 5 s on 4 vCPUs (Intel Xeon).", "r²SCAN single point with band energies, 2 runs (14 atoms, 45 k-points): 7 s (bands at 3 k-points) and 15 s (bands at 36 k-points) on 4 vCPUs (Intel Xeon).", "Together these used 3.3 vCPU-minutes."]}}